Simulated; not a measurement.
{"series": "Capture at the (0/-1) level of Bi on a cation's site, in several hosts", "what_changes": "the host", "about": "These values are gathered from the members' own records, and the series may have further members that aren't given here. A pair of members is compared in the methods that have both. The methods disagree on it if two put it in opposite orders, each by more than any stated margin, and it's otherwise too close to tell if one is within that margin. Signs are counted likewise. A percentage is null where the mean size is within the margin. Agreement between methods doesn't show that they're right.", "quantities": [{"quantity": "the level above the valence band, in eV", "methods_and_checks": ["DFT, in supercells of 120 to 224 sites, with the screened hybrid HSE06, r²SCAN with 1/ε∞ of exact exchange (DD-r²SCAN), the middle-range hybrid HISS and plain r²SCAN. Each has its own band edges and its own curves, along the line between the two charges' minima. A small v is a vacancy. HSE06's levels passed their lab check, missing 55 measured ones, mostly in Si, Ge and GaN, by 0.13 eV on average (10% of the gap), while HISS's and r²SCAN's failed it. HSE06's differences within a host missed by 0.14 eV, nearly their own mean size, its only three in oxides were about 0.4 eV too shallow, and no gate oxide or silicon nitride was checked."], "members": [{"member": "Bi_Zn in zinc-blende ZnTe", "note": "Its own record has further notes.", "HSE06": 1.78, "DD-r²SCAN": 1.89, "HISS": 1.97, "r²SCAN": 1.5}, {"member": "Bi_Sn in rutile SnO₂", "HSE06": 2.5, "DD-r²SCAN": 3.06, "HISS": 3.06, "r²SCAN": 1.72}, {"member": "Bi_Ti in anatase TiO₂", "note": "0 is never the stable charge.", "HSE06": 2.34, "DD-r²SCAN": 2.53, "HISS": 2.91, "r²SCAN": 1.69}, {"member": "Bi_Zr in monoclinic ZrO₂", "note": "0 is never the stable charge.", "DD-r²SCAN": 2.23, "HISS": 2.33, "r²SCAN": 1.27}, {"member": "Bi_Y in bixbyite Y₂O₃", "HSE06": 4.77, "DD-r²SCAN": 5.43, "HISS": 5.4, "r²SCAN": 4.01}, {"member": "Bi_Hf in monoclinic HfO₂", "note": "0 is never the stable charge.", "HSE06": 1.95, "HISS": 2.43, "r²SCAN": 1.32}, {"member": "Bi_Si in orthorhombic Si₂N₂O", "note": "Its own record has further notes.", "HSE06": 2.48, "DD-r²SCAN": 3.34, "HISS": 2.96, "r²SCAN": 1.87}, {"member": "Bi_Hf in hafnon, HfSiO₄", "HSE06": 2.06, "DD-r²SCAN": 2.71, "HISS": 2.55, "r²SCAN": 1.41}, {"member": "Bi_Si in α-quartz SiO₂", "note": "Its own record has further notes.", "HSE06": 3.32, "DD-r²SCAN": 4.86, "HISS": 3.86, "r²SCAN": 2.5}, {"member": "Bi_Al in α-Al₂O₃", "HSE06": 7.04, "DD-r²SCAN": 8.08, "HISS": 7.72, "r²SCAN": 6.29}]}, {"quantity": "the mean of the two charges' relaxation energies, in eV", "methods_and_checks": ["DFT, in supercells of 120 to 224 sites, with the screened hybrid HSE06, r²SCAN with 1/ε∞ of exact exchange (DD-r²SCAN), the middle-range hybrid HISS and plain r²SCAN. Each has its own band edges and its own curves, along the line between the two charges' minima. A small v is a vacancy. These missed their lab check: 20 in HSE06, mostly in GaN, were too large by 0.17 eV on average (53% of their mean), as an offset and not a factor, though changes within a host were good to 28%."], "members": [{"member": "Bi_Zn in zinc-blende ZnTe", "note": "Its own record has further notes.", "HSE06": 0.63, "DD-r²SCAN": 0.67, "HISS": 0.68, "r²SCAN": 0.63}, {"member": "Bi_Sn in rutile SnO₂", "HSE06": 0.75, "HISS": 0.93, "r²SCAN": 0.62}, {"member": "Bi_Ti in anatase TiO₂", "note": "0 is never the stable charge.", "HSE06": 0.91, "DD-r²SCAN": 0.91, "r²SCAN": 0.78}, {"member": "Bi_Zr in monoclinic ZrO₂", "note": "0 is never the stable charge.", "HSE06": 0.89, "DD-r²SCAN": 0.93, "HISS": 1.02, "r²SCAN": 0.78}, {"member": "Bi_Y in bixbyite Y₂O₃", "DD-r²SCAN": 1.31, "HISS": 1.32}, {"member": "Bi_Hf in monoclinic HfO₂", "note": "0 is never the stable charge.", "HSE06": 0.92, "DD-r²SCAN": 0.97, "r²SCAN": 0.81}, {"member": "Bi_Si in orthorhombic Si₂N₂O", "note": "Its own record has further notes.", "HSE06": 1.1, "DD-r²SCAN": 1.18}, {"member": "Bi_Hf in hafnon, HfSiO₄", "HSE06": 0.94, "DD-r²SCAN": 1.01, "HISS": 1.06}, {"member": "Bi_Si in α-quartz SiO₂", "note": "Its own record has further notes.", "DD-r²SCAN": 1.51, "HISS": 1.5, "r²SCAN": 1.23}, {"member": "Bi_Al in α-Al₂O₃", "note": "r²SCAN's rests on an extended curve.", "HSE06": 1.54, "DD-r²SCAN": 1.69, "HISS": 1.67, "r²SCAN": 1.51}]}, {"quantity": "the classical barrier to capturing an electron, in eV, where the level is in the gap and the curves give one under 2.5", "methods_and_checks": ["DFT, in supercells of 120 to 224 sites, with the screened hybrid HSE06, r²SCAN with 1/ε∞ of exact exchange (DD-r²SCAN), the middle-range hybrid HISS and plain r²SCAN. Each has its own band edges and its own curves, along the line between the two charges' minima. A small v is a vacancy. These missed their lab check: half of 16 in HSE06 were 0.12 to 2.3 eV where the measured activation energy is under 0.09, so a high one doesn't show that the real capture is slow."], "members": [{"member": "Bi_Zn in zinc-blende ZnTe", "note": "Its own record has further notes.", "HSE06": 0.0, "DD-r²SCAN": 0.07}, {"member": "Bi_Sn in rutile SnO₂", "note": "DD-r²SCAN's rests on an extended curve.", "HSE06": 0.05, "DD-r²SCAN": 0.0, "HISS": 0.0}, {"member": "Bi_Ti in anatase TiO₂", "note": "0 is never the stable charge. r²SCAN's rests on an extended curve.", "HSE06": 0.05, "DD-r²SCAN": 0.08, "HISS": 0.06, "r²SCAN": 0.0}, {"member": "Bi_Zr in monoclinic ZrO₂", "note": "0 is never the stable charge."}, {"member": "Bi_Y in bixbyite Y₂O₃", "HSE06": 0.01, "DD-r²SCAN": 0.01, "HISS": 0.01, "r²SCAN": 0.05}, {"member": "Bi_Hf in monoclinic HfO₂", "note": "0 is never the stable charge."}, {"member": "Bi_Si in orthorhombic Si₂N₂O", "note": "Its own record has further notes. HSE06's is not found, as the level stops moving."}, {"member": "Bi_Hf in hafnon, HfSiO₄", "note": "HSE06's is over 2.5."}, {"member": "Bi_Si in α-quartz SiO₂", "note": "Its own record has further notes. HSE06's is not found, as the level stops moving."}, {"member": "Bi_Al in α-Al₂O₃", "note": "DD-r²SCAN's and r²SCAN's rest on an extended curve.", "HSE06": 0.04, "DD-r²SCAN": 0.02, "HISS": 0.0, "r²SCAN": 0.07}]}, {"quantity": "the classical barrier to capturing a hole, in eV, where the level is in the gap and the curves give one under 2.5", "methods_and_checks": ["DFT, in supercells of 120 to 224 sites, with the screened hybrid HSE06, r²SCAN with 1/ε∞ of exact exchange (DD-r²SCAN), the middle-range hybrid HISS and plain r²SCAN. Each has its own band edges and its own curves, along the line between the two charges' minima. A small v is a vacancy. These missed their lab check: half of 16 in HSE06 were 0.12 to 2.3 eV where the measured activation energy is under 0.09, so a high one doesn't show that the real capture is slow."], "members": [{"member": "Bi_Zn in zinc-blende ZnTe", "note": "Its own record has further notes. HSE06's is 1.2 to 2.0, by where the extension begins. In HSE06 the range of the hole's barrier includes an extension from a point at which two orbitals seem to mix, which tends to be too high."}, {"member": "Bi_Sn in rutile SnO₂"}, {"member": "Bi_Ti in anatase TiO₂", "note": "0 is never the stable charge. r²SCAN's rests on an extended curve."}, {"member": "Bi_Zr in monoclinic ZrO₂", "note": "0 is never the stable charge."}, {"member": "Bi_Y in bixbyite Y₂O₃", "note": "HSE06's is over 2.5."}, {"member": "Bi_Hf in monoclinic HfO₂", "note": "0 is never the stable charge."}, {"member": "Bi_Si in orthorhombic Si₂N₂O", "note": "Its own record has further notes. DD-r²SCAN's rests on an extended curve."}, {"member": "Bi_Hf in hafnon, HfSiO₄"}, {"member": "Bi_Si in α-quartz SiO₂", "note": "Its own record has further notes."}, {"member": "Bi_Al in α-Al₂O₃", "note": "HSE06's is over 2.5."}]}]}